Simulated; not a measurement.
{"reaction": "[Au(H₂O)₂]⁺ + Br⁻ ⇌ [AuBr(H₂O)] + H₂O", "what": "Binding of Br⁻, to give Au(I) with 1 × bromide, at a net charge of 0", "ligand": {"name": "bromide", "as_a_neutral_molecule": "HBr", "SMILES_without_its_movable_protons,_and_with_its_donors_numbered": "[Br-:1]"}, "about": "An equilibrium in water at 25 °C and infinite dilution, of the sort that decides what wet etches, cleans and polishes dissolve and keep in solution. A complex here has one central atom, and is given in its lowest form found, with whatever number of bound waters that has. Ions and ligands are crossed to fill series, so many of these species would really precipitate, polymerise or react further, or form too slowly to be seen, and none of that is considered.", "series": ["Binding of Br⁻, to give M(I) with 1 × bromide, at a net charge of 0", "Binding of L, with a charge of −1, to give Au(I) with 1 × L, at a net charge of 0", "Binding of Br⁻, to give Au(I) with n × bromide, at a net charge of +1 − n"], "method": {"solvent": "There are two models of the water, both inside a continuum. The fuller one gives each solute 12 explicit outer waters, beyond any that are bound to its centre. The other has no outer waters. The continuum has no hydrogen bonds, and hydrates small or highly charged ions too weakly, so without outer waters a reaction that neutralises charge is often too favourable by many powers of ten.", "structures": "The learned potential OrbMol-v2, with a cheap continuum and corrections from DFT, searched the number of bound waters, the donors, the protons' places, the shape and the conformation. The lowest forms were then relaxed in B3LYP-D4 by PySCF, in C-PCM water with SMD's radii, with def2-SVP on H to F, def2-TZVP on heavier atoms (less the main groups' f functions), and diffuse functions on N, chalcogens and halogens. They were ranked by their free energy in ωB97M-V, the main method, less 8 kJ/mol for each bound water, which is our estimate of its gain from outer waters. The lowest was given outer waters, as were any close second and any likely form with one or two more bound waters, which may last only among outer ones. The lowest of those was then taken, by that method and the potential's vibrations, or by DFT's own where those were in doubt. It's used in every method. The model with no outer waters uses the form from which that cluster was begun, which needn't be its own lowest. Except under its clusters, a species is described below as it is with no outer waters.", "outer_waters": "The learned potential searched about 250 arrangements of the outer waters on that form, and B3LYP-D4 relaxed the whole of the likeliest cluster in which the solute keeps its protons and ligands. Its vibrations are from one-sided differences of DFT's forces, less the potential's estimate of their anharmonic error. A solute X has the chemical potential of X(H₂O)₁₂, less that of (H₂O)₁₂ at a twelfth of the liquid's concentration. One minimum so stands for the liquid's many arrangements. Bound waters may come off as it relaxes, which leaves more than 12 outer ones, and those further ones are subtracted at water's own chemical potential. The solute's conformation isn't searched again among the waters, so it may keep an inner hydrogen bond that they would really open. A free ligand, or an ion with only water's ligands, usually has the mean of two or three independent searches. Any CCSD(T) value with outer waters is ωB97M-V's, plus what CCSD(T) changes in the reaction without them, in which each proton is for this counted as H₃O⁺ less H₂O. There is none if a species has another form among the waters.", "free_energies": "All methods share the terms for nuclear motion: a rigid rotor with B3LYP-D4's unscaled harmonic vibrations, from differences of its forces, with Grimme's free-rotor entropy for modes under about 100 cm⁻¹. Small imaginary wavenumbers, which waters' nearly free turns often give, count as real. The terms include the spin's multiplicity and the symmetry number, which for a complex and its clusters is that of its donors on the nearest ideal polyhedron, halved if it's chiral and its ligand isn't. A linear complex has the whole molecule's, if that is larger. Other forms, conformers and orbital degeneracy aren't counted. Solutes are at 1 mol/L, and water is the pure liquid.", "energies": "Final energies are single points by PySCF, in the def2-TZVPD basis with density fitting, in SMD's continuum of water at 25 °C, with SMD18's radii for Br and I and at least 2 Å for each metal. Elements past Kr have def2's scalar-relativistic core potentials, and there is no other relativity, no spin–orbit coupling and no counterpoise correction. The second continuum is C-PCM, with 1.2 times the van der Waals radii (1.32 Å for H, and at least 2.4 Å for metals) and no surface tensions. The values in a vacuum are on the same structures. There most ions with two or more negative charges don't bind their last electrons, which only the basis holds in. CCSD(T) is a composite estimate of its basis limit in a vacuum, with ωB97M-V's solvation energy added: Hartree–Fock in quadruple zeta, MP2's correlation extrapolated from triple and quadruple zeta (both by PySCF), and Psi4's DLPNO-CCSD(T) less its local MP2 in triple zeta, with its normal cut-offs, but for a tight one on pairs and looser ones on triples. The bases are jun-cc-pV(n+d)Z for H, B to F and Al to Cl, cc-pwCVnZ for the d block, and aug-cc-pwCVnZ less its highest diffuse shell for the heavier p block, with core potentials from Cu on. The d block's outer cores and the heavier p block's d shells are correlated, and other cores are frozen. On 14 small reactions of ours, the local approximation was 0.014 eV (0.6% of their mean size) from canonical CCSD(T) on average, and at most 0.04 eV (3%), and bound every complex a little too weakly.", "water": "With outer waters, a water molecule's chemical potential is the step from (H₂O)₁₂ to (H₂O)₁₃, by the means of about 16 searches of each. Without them, it's that of one molecule in the continuum, at 55.34 mol/L.", "properties": "Charges, spins and Wiberg's bond orders are of ωB97M-V's orbitals in SMD, in intrinsic atomic orbitals that are built on the free atoms' Hartree–Fock orbitals. The frontier levels are that calculation's too, where the lowest empty one is often a diffuse state, and the dipole is about the centre of mass.", "tests": "Of 464 species that were searched again with twice the starts, 13 came out over 14 kJ/mol lower with outer waters, which is 2.5 powers of ten in a constant, and 13 as much higher. The largest fall was 25 kJ/mol. Of 925 searches of outer waters on ions that had several, 1 ended over 25 kJ/mol above their middle one, or the lower of two. Such a stray is left out, but wouldn't be noticed in a complex with a ligand, which nearly always has only one. In 189 reactions with no outer waters, ωB97M-V/def2-QZVPPD was 2.9 kJ/mol from the main method on average (4.2% of their free energies' mean size). In 189 reactions with no outer waters, ωB97M-V by Psi4 was 0.9 kJ/mol from the main method on average (1.3% of their free energies' mean size).", "runs": "The runs below include those on rival forms, whose warnings needn't apply to the forms that are used."}, "results": [{"model": "with 12 outer waters", "equation": "[Au(H₂O)₂]⁺ + Br⁻ ⇌ [AuBr(H₂O)] + H₂O", "known_error": "Against 553 binding constants that were measured, or follow from measured constants, ωB97M-V's values with 12 outer waters were 2.5 powers of ten off on average (50% of their mean size), with a mean error of +1.8. The other methods' average misses were: PBE0-D3(BJ) 3.3, r²SCAN-D4 2.9, CCSD(T) 2.5 (on 131). Between like-charged cases that differ only in the ion or the ligand, the 2741 changes were off by 67% of their measured mean size, and 92% of the 1754 of a power of ten or more had the right sign. Within one oxidation state, the 2708 changes were off by 67% of their measured mean size, and 92% of the 1736 of a power of ten or more had the right sign. The check of ωB97M-V, whose marks were 2 powers of ten, 50% and 85%, was missed. For the 270 with a ligand that we class, like this one, as binding by one donor, the mean error was +0.3, with a standard deviation of 1.9. For the 47 with this case's charges, the mean error was +0.0, with a standard deviation of 2.1. For the 9 with this ligand, the mean error was −0.7, with a standard deviation of 1.3. Too few have this ion to give an error for those.", "scatter": "Independent searches of one solute's outer waters scatter by about 6 kJ/mol, which here is a standard deviation of about 1.3 in the value.", "log₁₀ K of binding": {"ωB97M-V": 10.0, "PBE0-D3(BJ)": 10.4, "r²SCAN-D4": 9.2, "CCSD(T)": 12.3}, "agreement": "The 4 methods agree in sign, and span 3.1, or 31% of ωB97M-V's value. They share the structures and the model of the water, whose errors aren't in that spread."}, {"model": "with no outer waters", "equation": "[Au(H₂O)₂]⁺ + Br⁻ ⇌ [AuBr(H₂O)] + H₂O", "known_error": "Against 553 binding constants that were measured, or follow from measured constants, ωB97M-V's values with no outer waters were 9.3 powers of ten off on average (185% of their mean size), with a mean error of +9.3. The other methods' average misses were: PBE0-D3(BJ) 10.0, r²SCAN-D4 10.1, LC-ωPBE-D3(BJ) 10.4, CCSD(T) 9.1 (on 188). Between like-charged cases that differ only in the ion or the ligand, the 2741 changes were off by 121% of their measured mean size, and 93% of the 1754 of a power of ten or more had the right sign. Within one oxidation state, the 2708 changes were off by 120% of their measured mean size, and 93% of the 1736 of a power of ten or more had the right sign. The check of ωB97M-V, whose marks were 2 powers of ten, 50% and 85%, was missed. For the 270 with a ligand that we class, like this one, as binding by one donor, the mean error was +6.9, with a standard deviation of 5.1. For the 47 with this case's charges, the mean error was +7.4, with a standard deviation of 4.2. For the 9 with this ligand, the mean error was +8.0, with a standard deviation of 1.6. Too few have this ion to give an error for those.", "log₁₀ K of binding": {"ωB97M-V": 18.5, "PBE0-D3(BJ)": 20.0, "r²SCAN-D4": 19.6, "LC-ωPBE-D3(BJ)": 18.8, "CCSD(T)": 20.8}, "agreement": "The 5 methods agree in sign, and span 2.3, or 12% of ωB97M-V's value. They share the structures and the model of the water, whose errors aren't in that spread.", "in_another_continuum": {"ωB97M-V in C-PCM": 17.3}}], "free_energy's_parts_kJ_per_mol": {"ωB97M-V energy in a vacuum": -546.4, "ωB97M-V SMD solvation": 448.5, "B3LYP-D4 nuclear motion, with spin and symmetry": -7.5, "total with no outer waters": -105.4, "ωB97M-V change to the model with outer waters": 48.5, "total with 12 outer waters": -56.9}, "species": [{"species": "[Au(H₂O)₂]⁺", "spin": "singlet", "coordination_number": 2, "shape": "linear", "bonds_to_the_centre": [{"donor": "H₂O", "B3LYP-D4_lengths_Å": [2.071, 2.071], "ωB97M-V_bond_orders": [0.32, 0.32]}], "ωB97M-V_charges_e": {"Au": 0.61, "H₂O, on average": 0.2}, "most_positive_proton": {"on": "O", "ωB97M-V_charge_e": 0.456, "B3LYP-D4_bond_length_Å": 0.975}, "ωB97M-V_levels_eV": {"highest filled": -10.307, "lowest empty": 0.31}, "ωB97M-V_dipole_D": 3.7, "ωB97M-V_SMD_solvation_energy_kJ_per_mol": -307.2, "CCSD_T1_diagnostic": 0.0131, "B3LYP-D4_zero_point_energy_kJ_per_mol": 132.3, "B3LYP-D4_symmetric_stretch_of_the_bonds_to_the_centre_cm⁻¹": 413, "symmetry_number": 2, "searched": {"relaxations by the learned potential": 264, "constitutions ranked by DFT": 5, "forms that DFT began to relax": 6}, "its_clusters_with_outer_waters": [{"hydrogen_bonds_given_to_the_outer_waters": 4, "hydrogen_bonds_taken_from_them": 1, "ωB97M-V_charge_on_them_e": 0.39, "B3LYP-D4_bonds_to_the_centre_Å": {"H₂O": [2.047, 2.049]}, "ωB97M-V_chemical_potential_less_that_with_no_outer_waters_kJ_per_mol": -19.6}, {"hydrogen_bonds_given_to_the_outer_waters": 4, "hydrogen_bonds_taken_from_them": 0, "ωB97M-V_charge_on_them_e": 0.42, "B3LYP-D4_bonds_to_the_centre_Å": {"H₂O": [2.046, 2.055]}, "ωB97M-V_chemical_potential_less_that_with_no_outer_waters_kJ_per_mol": -24.2}, {"hydrogen_bonds_given_to_the_outer_waters": 4, "hydrogen_bonds_taken_from_them": 0, "ωB97M-V_charge_on_them_e": 0.4, "B3LYP-D4_bonds_to_the_centre_Å": {"H₂O": [2.044, 2.048]}, "ωB97M-V_chemical_potential_less_that_with_no_outer_waters_kJ_per_mol": -22.8}]}, {"species": "Br⁻", "spin": "singlet", "ωB97M-V_most_negative_donor's_charge_e": -1.0, "ωB97M-V_levels_eV": {"highest filled": -8.432, "lowest empty": 1.622}, "ωB97M-V_dipole_D": 0.0, "ωB97M-V_SMD_solvation_energy_kJ_per_mol": -253.0, "CCSD_T1_diagnostic": 0.0053, "B3LYP-D4_zero_point_energy_kJ_per_mol": 0.0, "symmetry_number": 1, "its_clusters_with_outer_waters": [{"hydrogen_bonds_given_to_the_outer_waters": 0, "hydrogen_bonds_taken_from_them": 4, "ωB97M-V_charge_on_them_e": -0.25, "ωB97M-V_chemical_potential_less_that_with_no_outer_waters_kJ_per_mol": -22.8}, {"hydrogen_bonds_given_to_the_outer_waters": 0, "hydrogen_bonds_taken_from_them": 5, "ωB97M-V_charge_on_them_e": -0.27, "ωB97M-V_chemical_potential_less_that_with_no_outer_waters_kJ_per_mol": -19.4}, {"hydrogen_bonds_given_to_the_outer_waters": 0, "hydrogen_bonds_taken_from_them": 4, "ωB97M-V_charge_on_them_e": -0.24, "ωB97M-V_chemical_potential_less_that_with_no_outer_waters_kJ_per_mol": -23.0}]}, {"species": "[AuBr(H₂O)]", "spin": "singlet", "coordination_number": 2, "shape": "linear", "opposite_each_other": ["Br and H₂O"], "bonds_to_the_centre": [{"donor": "Br", "B3LYP-D4_lengths_Å": [2.405], "ωB97M-V_bond_orders": [0.57]}, {"donor": "H₂O", "B3LYP-D4_lengths_Å": [2.135], "ωB97M-V_bond_orders": [0.24]}], "ωB97M-V_charges_e": {"Au": 0.44, "Br": -0.6, "H₂O": 0.16}, "most_positive_proton": {"on": "O", "ωB97M-V_charge_e": 0.449, "B3LYP-D4_bond_length_Å": 0.974}, "ωB97M-V_levels_eV": {"highest filled": -9.42, "lowest empty": 0.539}, "ωB97M-V_dipole_D": 10.54, "ωB97M-V_SMD_solvation_energy_kJ_per_mol": -80.9, "CCSD_T1_diagnostic": 0.0126, "B3LYP-D4_zero_point_energy_kJ_per_mol": 67.0, "symmetry_number": 1, "searched": {"relaxations by the learned potential": 132, "constitutions ranked by DFT": 3, "forms that DFT began to relax": 7}, "B3LYP-D4_harmonic_wavenumbers_cm⁻¹": "107 108 232 388 566 707 1588 3719 3787", "B3LYP-D4_atoms_Å": "Au 0.000 0.000 0.000; Br -0.392 -0.233 2.361; O 0.346 0.158 -2.101; H 1.231 0.513 -2.301; H -0.281 0.765 -2.533", "its_clusters_with_outer_waters": [{"hydrogen_bonds_given_to_the_outer_waters": 2, "hydrogen_bonds_taken_from_them": 2, "ωB97M-V_charge_on_them_e": 0.16, "B3LYP-D4_bonds_to_the_centre_Å": {"Br": [2.423], "H₂O": [2.092]}, "ωB97M-V_chemical_potential_less_that_with_no_outer_waters_kJ_per_mol": -4.5}], "the_first_cluster's_B3LYP-D4_atoms_Å": "Au 0.000 0.000 0.000; Br 1.010 -1.331 1.754; O -0.886 1.155 -1.503; H -1.095 2.070 -1.124; H -1.754 0.726 -1.771; O -4.139 -0.566 0.351; H -3.430 -0.616 1.034; H -4.558 0.327 0.480; O -3.150 -0.063 -2.126; H -2.969 -0.893 -2.593; H -3.506 -0.331 -1.238; O -3.209 3.351 1.534; H -3.409 4.213 1.929; H -2.791 2.817 2.260; O 1.081 3.648 0.965; H 1.292 4.519 1.331; H 0.968 3.056 1.753; O -5.374 1.813 0.750; H -4.661 2.411 1.072; H -5.892 1.551 1.546; O -6.854 0.694 2.841; H -6.603 -0.232 2.614; H -6.485 0.844 3.725; O -2.401 -0.766 2.515; H -1.516 -1.154 2.395; H -2.915 -1.399 3.081; O -2.022 1.758 3.389; H -2.343 1.846 4.299; H -2.204 0.816 3.127; O -5.952 -1.797 1.999; H -6.544 -2.439 1.577; H -5.349 -1.464 1.286; O -1.270 3.512 -0.445; H -1.978 3.475 0.241; H -0.430 3.619 0.067; O -4.048 -2.454 3.871; H -4.332 -2.129 4.739; H -4.816 -2.298 3.271; O 0.718 1.967 3.101; H 0.962 1.073 2.804; H -0.258 1.913 3.246"}], "run_times": ["a search by a learned potential (OrbMol-v2, with a cheap continuum), with single points by B3LYP-D4 in C-PCM water in PySCF, 2 runs (3 to 7 atoms): 18 to 46 s each on 8 vCPUs (AMD EPYC).", "relaxation of the likeliest forms by B3LYP-D4 in C-PCM water, in PySCF, 4 runs (3 to 10 atoms): 17 to 229 s each on 4 vCPUs (AMD EPYC).", "a search by a learned potential (OrbMol-v2, with a cheap continuum), with single points and forces by B3LYP-D4 in C-PCM water in PySCF, 2 runs (8 to 10 atoms): 70 to 76 s each on 8 vCPUs (AMD EPYC, Intel Xeon).", "vibrations by B3LYP-D4 in C-PCM water, in PySCF, 3 runs (3 to 7 atoms): 5 to 62 s each on 4 vCPUs (AMD EPYC).", "def2-TZVPD single points in PySCF, in four functionals in SMD water, and in ωB97M-V also in C-PCM and a vacuum, 6 runs (1 to 7 atoms): 11 to 110 s each on 4 vCPUs (AMD EPYC, Intel Xeon).", "a search for forms with more bound waters by a learned potential (OrbMol-v2, with a cheap continuum), with single points by B3LYP-D4 in C-PCM water in PySCF, 2 runs (8 to 10 atoms): 22 to 23 s each on 8 vCPUs (Intel Xeon).", "a search of outer waters by a learned potential (OrbMol-v2, with a cheap continuum), 7 runs (37 to 43 atoms): 426 to 738 s each on 32 vCPUs (AMD EPYC).", "relaxation with outer waters by B3LYP-D4 in C-PCM water, in PySCF, 7 runs (37 to 43 atoms): 309 to 522 s each on 16 vCPUs (AMD EPYC).", "vibrations with outer waters by B3LYP-D4 in C-PCM water, in PySCF, 7 runs (37 to 43 atoms): 790 to 1,385 s each on 32 vCPUs (AMD EPYC, Intel Xeon).", "def2-TZVPD single points in PySCF, in three functionals in SMD water, 6 runs (37 to 43 atoms): 606 to 1,358 s each on 8 vCPUs (AMD EPYC, Intel Xeon).", "single point by B3LYP-D4 in C-PCM water, in PySCF (1 atoms): 13 s on 4 vCPUs (AMD EPYC).", "def2-TZVPD single points in PySCF, in three functionals in SMD water (41 atoms): 925 s on 16 vCPUs (AMD EPYC)."]}